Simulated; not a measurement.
{"formula": "Pd12AlSn3", "space_group": "P4/mmm", "property": "optical response and colour of a metal", "method": {"name": "r²SCAN", "program": "dft", "known_error": "In our tests on 21 metals, its reflectance near 633 nm missed the measured one by 4 percentage points in the median, but by 19 to 28 in copper, TiN and AuAl₂, and in an earlier test by 38 in VN."}, "notes": ["The spectrum is that of independent particles, without local fields or spin–orbit coupling. The free electrons' damping isn't calculated, but taken as 0.1 eV. The transitions between bands are smeared by 0.1 eV, and their lifetimes, which would smooth peaks and dips, are left out.", "A reflectance is a flat surface's at normal incidence, and the colour is that of its mirror reflection in daylight. They and ε are means over polarisations. The film is free-standing and has that mean ε, and the sunlight is AM1.5G. The sphere is far smaller than the wavelength, and a value for a range is a mean over photon energy.", "The lowest plasmon is taken as the first energy at which ε₁ rises through zero with an ε₂ under 2, or under 5 if that zero is sharp."], "structure": {"cell": {"a": 3.979, "c": 15.812}, "sites": [["Pd", "1a", 0, 0, 0], ["Pd", "1b", 0, 0, 0.5], ["Pd", "2g", 0, 0, 0.2459], ["Pd", "4i", 0, 0.5, 0.1176], ["Pd", "4i", 0, 0.5, 0.3727], ["Al", "1c", 0.5, 0.5, 0], ["Sn", "1d", 0.5, 0.5, 0.5], ["Sn", "2h", 0.5, 0.5, 0.2444]], "relaxed_in": "r²SCAN", "starting_structure": "a calculated one from the Alexandria database"}, "values": {"unscreened_plasma_energy_of_free_electrons_eV": 3.05, "least_unscreened_plasma_energy_over_polarisations_eV": 2.74, "polarisation_of_plasmon_and_onset": "across c", "lowest_plasmon_eV": null, "interband_onset_eV": null, "reflectance_percent": {"450 nm": 63, "550 nm": 67, "633 nm": 65, "650 nm": 65}, "permittivity_at_633_nm": {"ε1": -6.9, "ε2": 32}, "interband_ε2": {"0.5 eV": 39, "0.75 eV": 32, "1 eV": 35, "1.25 eV": 47, "1.5 eV": 51, "2 eV": 32, "3 eV": 12, "5 eV": 5.1}, "plasmonic_quality_−ε1/ε2_at_633_nm": 0.21, "colour_CIELAB": {"L*": 85, "a*": -1, "b*": 2, "C*": 3}, "sunlight_absorbed_by_an_opaque_piece_percent": 36, "daylight_through_a_10_nm_film_percent": 15, "width_of_hyperbolic_range_eV": 0.0, "absorption_of_a_small_sphere_in_water_um2_per_um3": {"400 to 700 nm": 13, "700 to 1350 nm": 2.8}, "mean_interband_ε2_from_800_to_2500_nm": 40}, "ground_state": {"method": "r²SCAN", "program": "dft", "energy_above_hull_meV_per_atom": 18, "magnetic_order": "none"}, "notes_on_the_results": {"notes": ["The free electrons' plasma energy is 3.05 eV (3.2 across c and 2.7 along c). The plasmon is given for light polarised across c, where the crystal conducts best. That polarisation's ε₁ first rises through zero at 0.54 eV, but with an ε₂ of 40 that is too damped to count as a plasmon. That polarisation has no plasmon up to 24 eV.", "Up to 8 eV, the mean ε₂ of the transitions between bands has a local peak of 51 at 1.4 eV. For light polarised across c, the ε₂ of the transitions between bands is already over 1 at 0.3 eV, the lowest energy that is looked at, so no onset is given.", "The absorption of a small sphere of it in water has no strong, clear peak between 0.5 and 5 eV, but rises to 85 μm² per μm³ by 5 eV. The sphere's plasmon needs ε₁ near −3.5 and a small ε₂.", "From 0.54 eV to 0.62 eV, ε₁ is negative for one polarisation and positive for another. But to count as hyperbolic it has to be larger in size than ε₂ in both, and no such range is 0.05 eV wide. Within that stretch it comes nearest at 0.58 eV, where ε is 5.1 + 38i across c and −4.6 + 43i along c."]}, "run_times": {"this_property": ["r²SCAN single point with independent-particle optics (16 atoms, 256 k-points, 128-point k-mesh for the optics, 269 bands, k·p interpolation between the k-points): 7.6 min on 4 vCPUs (Intel Xeon)."]}}